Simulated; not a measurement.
{"formula": "Tl2Hg3Se4", "space_group": "C2/c", "property": "electric field gradients and quadrupole couplings", "method": {"name": "r²SCAN+rVV10", "program": "dft", "known_error": "These runs use's own PAW data, which differ from the ground state's."}, "notes": ["The gradients are for atoms at rest. Vzz is the tensor's principal value of largest size. A coupling is the size of eQVzz/h, for the isotope's tabulated quadrupole moment Q (Stone, IAEA, INDC(NDS)-0833, 2021). A site's number counts its element's sites in the structure's order.", "Spin–orbit coupling is left out, which can move the gradients at and beside Tl and Hg. In our tests it moved some heavy elements' by next to nothing, and Bi's in Bi₂Se₃ by over half.", "The remaining notes are on the crystal's structure and ground state.", "The gap in r²SCAN+rVV10 is typically 20 to 30% too narrow, by our tests."], "caution": "Some of these results are doubtful; see the notes after them.", "structure": {"cell": {"a": 12.01, "b": 6.972, "c": 13.282, "beta": 116.2}, "sites": [["Tl", "8f", 0.1661, 0.0861, 0.0472], ["Hg", "4e", 0, 0.1349, 0.25], ["Hg", "8f", 0.0572, 0.3802, 0.6528], ["Se", "8f", 0.0987, 0.3597, 0.4325], ["Se", "8f", 0.1839, 0.1026, 0.7624]], "relaxed_in": "r²SCAN+rVV10", "starting_structure": "a measured one from the Crystallography Open Database"}, "values": {"sites": {"Tl": {"Vzz_1e21_V_per_m2": 9.5, "asymmetry": 0.98}, "Hg1": {"Vzz_1e21_V_per_m2": 6.55, "asymmetry": 0.04, "Vzz_axis": "at 70° to its shortest bond (to Se)", "isotope": "201Hg", "quadrupole_coupling_size_MHz": 61.3, "highest_NQR_line_MHz": 30.6}, "Hg2": {"Vzz_1e21_V_per_m2": -58.1, "asymmetry": 0.15, "Vzz_axis": "towards a neighbouring Se", "isotope": "201Hg", "quadrupole_coupling_size_MHz": 543, "highest_NQR_line_MHz": 273}, "Se1": {"Vzz_1e21_V_per_m2": -21.3, "asymmetry": 0.95}, "Se2": {"Vzz_1e21_V_per_m2": 21.0, "asymmetry": 0.85}}}, "ground_state": {"method": "r²SCAN+rVV10", "program": "dft", "energy_above_hull_meV_per_atom": 0, "magnetic_order": "none"}, "notes_on_the_results": {"notes": ["We haven't compared a gradient at Tl, Hg1 and Hg2 with measurement, so the known error doesn't cover it.", "Where the asymmetry is near 1, Vzz's sign and axis say little."]}, "run_times": {"this_property": ["r²SCAN+rVV10 single point with electric field gradients (18 atoms, 81 k-points): 50 s on 4 vCPUs (Intel Xeon)."]}}